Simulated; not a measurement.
{"formula": "SnO2", "space_group": "P4_2/mnm", "property": "an insulator's gap by self-consistent GW, the same whatever the starting functional", "method": {"name": "QSGW, starting from the crystal as relaxed in r²SCAN", "program": "VASP 6.6.1; our DFT code", "as_run": ["QSGW, by VASP on top of our DFT code's G₀W₀, on the structure that r²SCAN relaxed in our DFT code, without spin–orbit coupling or phonons. Starting from HSE06, the levels and orbitals are iterated in both G and the screening."], "by_quantity": ["band gap, least direct gap: QSGW"], "in_general": "Quasiparticle self-consistent GW iterates the levels and orbitals until they reproduce themselves, so it doesn't depend on the starting functional. Its screening lacks the attraction between electrons and holes and is too weak, so its gaps were 0.55 eV wider than measured ones on average over 154 crystals (Großmann and colleagues, 2025). Spin–orbit coupling and phonons, which both narrow gaps, are left out. Our DFT code calculates the first step and VASP the further cycles. Our own scripts extrapolate the first step in plane waves and k-points, add the cycles' change, corrected for their coarse mesh, and interpolate onto denser bands."}, "notes": ["QSGW, by VASP on top of our DFT code's G₀W₀, on the structure that r²SCAN relaxed in our DFT code, without spin–orbit coupling or phonons. Starting from HSE06, the levels and orbitals are iterated in both G and the screening.", "Spin–orbit coupling on Sn can narrow the gap by tenths of an eV or more where its p or d states form a band edge, above all a degenerate one."], "values": {"band_gap_by_QSGW_in_eV": 4.62, "least_direct_gap_by_QSGW_in_eV": 4.62}, "structure": {"cell": {"a": 4.76, "c": 3.201}, "sites": [["Sn", "2a", 0, 0, 0], ["O", "4f", 0.3059, 0.3059, 0]], "relaxed_in": "r²SCAN", "starting_structure": "a measured one from the Crystallography Open Database"}, "notes_on_the_results": {"notes": ["Band gap by QSGW: 4.62 eV, direct, at Γ.", "Between the two edge states HSE06 gives a gap of 2.84 eV, one step of GW from it gives 3.82 and QSGW gives 4.62."], "on_the_method": {"caveats": ["The numerical error is about ±0.11 eV, its largest part from the cycles' basis."], "uncertainty_of_the_calculation": {"band gap": "0.11 eV"}}}, "run_times": {"this_calculation": ["Our DFT code, G₀W₀@HSE06 quasiparticle energies with their ground state, 2 runs (6 atoms, 191 bands, 100 eV screening cutoff): 6.0 min (45 k-points) and 15 min (108 k-points) on 4 vCPUs (Intel Xeon).", "Our DFT code, G₀W₀@r²SCAN quasiparticle energies with their ground state, 4 runs (6 atoms, 8 k-points): from 32 s (191 bands, 100 eV screening cutoff) to 24 min (1,351 bands, 400 eV screening cutoff) on 4 vCPUs (Intel Xeon), summing to 32 min.", "Our DFT code, r²SCAN single point with band energies (6 atoms, 175 k-points, bands at 26 k-points): 2 s on 4 vCPUs (Intel Xeon)."]}}